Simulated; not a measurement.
{"formula": "CoSc7Br12", "space_group": "R-3", "property": "effective masses", "method": {"name": "r²SCAN+rVV10 without spin–orbit coupling or phonons, as the bare bands' conductivity masses, averaged over each edge's carriers at 300 K", "program": "The DFT code and BoltzTraP2 26.3.1"}, "notes": ["A carrier's mass is the harmonic mean over directions.", "The distance to the next band is the least at one k-point, among the states within 0.1 eV of the edge.", "Coordinates of k are in the reciprocal axes of the conventional cell."], "caution": "Some of these results are doubtful; see the notes after them.", "values": {"electron_mass_mₑ": 10, "electron_masses_by_direction_mₑ": {"in the ab plane": 14, "along c": 6.5}, "electron_density_of_states_mass_mₑ": 11, "effective_density_of_conduction_states_at_300_K_per_cm3": 9.2e+20, "conduction_bottom_at": "zone-boundary point k = (0.5, 0, 0.5)", "distance_to_the_next_conduction_band_eV": 0.06, "hole_mass_mₑ": 4.3, "hole_masses_by_direction_mₑ": {"in the ab plane": 4.5, "along c": 3.9}, "hole_density_of_states_mass_mₑ": 10, "effective_density_of_valence_states_at_300_K_per_cm3": 8e+20, "valence_top_at": "near k = (0.33, 0, 0.1)", "distance_to_the_next_valence_band_eV": 0.0}, "structure": {"cell": {"a": 13.754, "c": 9.57}, "sites": [["Co", "3a", 0, 0, 0], ["Sc", "3b", 0, 0, 0.5], ["Sc", "18f", 0.0444, 0.1609, 0.8593], ["Br", "18f", 0.0198, 0.5874, 0.6587], ["Br", "18f", 0.0501, 0.1761, 0.3383]], "relaxed_in": "r²SCAN+rVV10", "starting_structure": "a calculated one from the Materials Project"}, "ground_state": {"method": "r²SCAN+rVV10", "program": "dft", "energy_above_hull_meV_per_atom": 0, "magnetic_order": "none"}, "notes_on_the_results": {"notes": ["The gap of these bands, 0.22 eV, is well under HSE06's with spin–orbit coupling, 0.65, but HSE06 can overstate the gaps of such compounds, so either may be the nearer.", "The remaining notes are on the crystal's structure and ground state.", "In r²SCAN+rVV10, a gap as narrow as this crystal's is often half the real one, or less."], "on_the_method": {"known_error": "We have no test on bands as narrow as its electrons' and holes', whose masses depend strongly on the functional, and whose real carriers often hop as small polarons."}}, "run_times": {"this_property": ["r²SCAN+rVV10 single point with band energies, 7 runs (20 atoms, 54 k-points): from 10 s (bands at 1 k-point) to 45 s (bands at 320 k-points) on 16 vCPUs (AMD EPYC), summing to 2.9 min.", "BoltzTraP2, band interpolation and Boltzmann transport (20 atoms, 6 bands, 458 irreducible k-points): 15 s on 4 vCPUs (AMD EPYC).", "Together these used 48 vCPU-minutes."]}}